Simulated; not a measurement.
{"film": "amorphous AlN", "guest": "Mn", "method": "Plane-wave PAW DFT in our DFT code, at Γ, in fixed periodic cells with one added atom of the guest. Many starts were proposed by a learned potential, and r²SCAN found every structure here, with a cutoff of 330 eV, coarse grids and a held total spin. Energies are single points at those structures, with a free spin and the program's search for lower electronic states, in r²SCAN, r²SCAN+rVV10 and PBEsol at 570 eV, and in HSE06 and DD-PBE0 at 510 eV. (The cutoffs are smooth, and the program's warnings quote their upper ends, 10% higher.) Another method may prefer another site, spin or path than r²SCAN's. DD-PBE0 is PBE0 with 1/ε∞ of exact exchange, here 0.23. A full shell with a wide gap was tested for a magnetic state only in r²SCAN. There is no spin–orbit coupling, and no thermal or zero-point term. A cell's highest filled and lowest empty Kohn–Sham levels are given where they lie at the guest, shifted for its images, which can put them outside the gap.", "cells": "The film is modelled by 6 periodic cells, with no surface, which were chosen from 12 for a low energy and a wide gap. First the learned potential PET-MAD-S 1.6 quenched them from the melt at a median rate of about 100 K/ps, with springs to keep hot anions from pairing. r²SCAN, in an earlier build of our DFT code, then aged each by keeping whichever of over 100 local disturbances lowered it, and r²SCAN+rVV10 relaxed it to zero stress. This record uses 3 of them.", "check_against_measurements": "We found no measured energy of solution or charge level to check these against. Ten ions' bonds in silica, two silicate glasses and As₂Se₃ were a mean of 3.7% from those in X-ray absorption, and mostly too long, which missed our mark of 3%. The measured ions have compensating charges nearby, which these lack, and six are in a glass of another composition.", "known_errors": "Cells scatter by a median 0.14 eV, and in 10 trials another seed's first search moved the stablest energy by a mean of 0.15 eV (each about 6% of a typical one), and at worst by 0.65 eV. In cells four times as large, 9 energies at charge +1 moved by a mean of 0.02 eV (about 1%), 16 at +2 by 0.10 eV (2%), and 10 at higher charges by 0.25 eV (5%), and at worst by 0.53 eV. About a tenth of charged sites have a potential that is centred away from the guest, and can be further off. VASP's r²SCAN, at the same structures, differed from 21 energies of solution by a mean of 0.04 eV (1.5%). A search twice as hard found a site over 0.1 eV lower for 16 of 81 charges, and ended that much higher for 3. Real films have rarer and deeper sites, and other defects, than a few small cells do, and their density may differ.", "film_alone": {"atoms_in_a_cell": {"Al": 54, "N": 54}, "density_g_per_cm3": 3.11, "r²SCAN_permittivity_at_Γ_as_a_median_of_three_cells": {"static": 9.71, "optical": 4.26}, "gap_at_Γ_eV": {"r²SCAN": 2.81, "r²SCAN+rVV10": 2.77, "PBEsol": 2.27, "HSE06": 3.54, "DD-PBE0": 4.12}}, "definitions": "An energy of solution is that of moving one atom from its own crystal (Mn started in its antiferromagnetic tetragonal (γ) form, which in r²SCAN and r²SCAN+rVV10 slides to bcc, relaxed in each semilocal method on a dense mesh), or from the vacuum, to the lowest site found in a cell. Any electrons go to or from the middle of that method's gap. A real contact sets another Fermi level, and each eV higher adds the charge × 1 eV, so a negative energy needn't mean that the metal dissolves. A charge is the whole cell's, and needn't be the guest's oxidation state. Its images are corrected by Kumagai and Oba's scheme. Charges from 0 to +4 were tried. A learned potential relaxed over 100 starts in a cell, in its voids and its bonds, and at each charge r²SCAN relaxed the lowest few and some others. The guest replaces no atom, so a slow reaction with the film could end lower. A charge has values only if r²SCAN leaves no loose electron, hole or spin in the film in at least half of the cells, though the film's own bonds may take up or give a pair of electrons. A level under 0 or over the gap lies in a band. Two of the film's atoms count as bonded up to 0.33 Å over their covalent radii's sum, unless both are Si, Ge, B or P and they share two or more N, O or C neighbours. A bond is listed as broken or made only if their distance also changes by over 0.5 Å, and a metal's contacts with metals, Si or Ge aren't listed.", "stablest_charge_at_mid-gap": {"r²SCAN": "+1", "r²SCAN+rVV10": "+1", "PBEsol": "+1", "HSE06": "+2", "DD-PBE0": "+2"}, "its_mean_energy_of_solution_eV": {"from_its_crystal": {"r²SCAN": 1.11, "r²SCAN+rVV10": 1.0, "PBEsol": 1.52}, "from_the_free_atom": {"r²SCAN": -2.12, "r²SCAN+rVV10": -2.45, "PBEsol": -3.04, "HSE06": -1.78, "DD-PBE0": -1.8}}, "references'_moments_μB": {"the_free_atom": 5.0, "an_atom_of_its_crystal": {"r²SCAN": 3.7, "r²SCAN+rVV10": 3.7, "PBEsol": 0.9}}, "mean_charge_levels_over_the_valence_edge_eV": {"r²SCAN": {"+3/+2": 0.06, "+2/+1": 1.05, "+1/0": 1.88}, "r²SCAN+rVV10": {"+3/+2": 0.05, "+2/+1": 1.07, "+1/0": 1.87}, "PBEsol": {"+3/+2": 0.21, "+2/+1": 0.83, "+1/0": 1.38}, "HSE06": {"+3/+2": 0.31, "+2/+1": 1.8, "+1/0": 2.78}, "DD-PBE0": {"+3/+2": 0.63, "+2/+1": 2.08, "+1/0": 3.01}}, "methods_agree_on": {"the_stablest_charge": false, "the_sign_from_its_crystal": true, "the_sign_from_the_free_atom": true}, "by_charge": {"0": {"mean_from_its_crystal_eV": {"r²SCAN": 1.58, "r²SCAN+rVV10": 1.49, "PBEsol": 1.77}, "mean_from_the_free_atom_eV": {"r²SCAN": -1.64, "r²SCAN+rVV10": -1.97, "PBEsol": -2.79, "HSE06": -0.74, "DD-PBE0": -0.83}, "r²SCAN_lowest_sites": {"cell 1": {"from_its_crystal_eV": 1.9, "film's_bonds_changed": {"broken": {"Al–N": 1}, "made": {"Al–N": 1}}, "neighbours_Å": "N 1.92, N 2.02, N 2.22, Al 2.30, Al 2.63", "guest's_Bader_charge_e": -0.01, "cell's_moment_μB": 3.0, "guest's_Hirshfeld_moment_μB": 3.06, "highest_filled_level": {"over_the_film's_valence_edge_eV": 1.39, "share_on_the_guest": 0.53}, "lowest_empty_level": {"over_the_film's_valence_edge_eV": 3.15, "share_on_the_guest": 0.41}, "atoms_within_3.6_Å_of_the_guest_xyz": "N 0.86 1.71 0.13; N -1.27 -1.57 0.11; N 1.16 -0.74 1.74; Al -1.67 0.09 -1.58; Al 2.20 0.61 1.01; Al -0.16 -2.16 1.46; Al 1.62 -0.03 -2.08; N 2.85 0.12 -0.68; Al 0.11 2.67 1.46; Al -2.89 -0.80 0.72; Al 0.71 2.72 -1.44; Al 0.06 -0.16 3.19; N -0.59 1.51 2.75; N -1.29 0.56 -3.23; N -3.39 -0.08 -0.96; Al -1.61 -3.00 -1.04"}, "cell 2": {"from_its_crystal_eV": 1.42, "film's_bonds_changed": {"broken": {"Al–N": 4}, "made": {"Al–N": 2}}, "neighbours_Å": "N 1.91, N 1.98, N 2.32, Al 2.43, Al 2.52", "guest's_Bader_charge_e": 0.05, "cell's_moment_μB": 3.0, "guest's_Hirshfeld_moment_μB": 3.02, "highest_filled_level": {"over_the_film's_valence_edge_eV": 1.17, "share_on_the_guest": 0.33}, "atoms_within_3.6_Å_of_the_guest_xyz": "N 0.02 0.72 -1.77; N -0.62 -0.87 1.67; N -0.46 2.06 0.97; Al 2.35 0.61 -0.10; Al -1.85 0.90 -1.41; Al 1.37 -1.99 -0.73; Al -0.68 0.91 2.41; Al -2.35 -1.38 0.93; N 2.63 -1.14 0.37; N -2.90 0.22 0.08; Al 0.28 -0.76 -2.91; Al 1.07 2.97 0.56; Al 1.29 2.05 -2.34; Al 0.01 -2.36 2.54; N 2.71 1.96 1.12; N 2.02 -1.57 -2.49"}, "cell 3": {"from_its_crystal_eV": 1.42, "film's_bonds_changed": {"broken": {"Al–N": 3}, "made": {"Al–N": 2}}, "neighbours_Å": "N 1.93, N 1.94, Al 2.42, N 2.60, Al 2.87", "guest's_Bader_charge_e": 0.01, "cell's_moment_μB": 3.0, "guest's_Hirshfeld_moment_μB": 2.96, "highest_filled_level": {"over_the_film's_valence_edge_eV": 1.64, "share_on_the_guest": 0.65}, "atoms_within_3.6_Å_of_the_guest_xyz": "N -0.78 1.73 0.34; N 1.30 -1.32 -0.56; Al -1.51 -1.44 -1.23; Al 1.19 -0.30 -2.24; N 0.17 1.24 -2.27; Al 0.30 -2.82 0.01; Al 0.22 2.62 -1.08; Al -1.94 -1.44 1.53; Al 0.14 2.43 1.75; Al -2.53 1.53 1.03; Al 2.87 -1.22 0.53; N -0.45 -2.70 1.68; Al -1.55 1.08 -2.79; N 1.87 1.88 2.12; N -2.99 -1.68 -0.02; N -2.51 0.15 2.41; N -2.42 -0.50 -2.48; Al 1.69 0.32 3.07"}}}, "+1": {"mean_from_its_crystal_eV": {"r²SCAN": 1.11, "r²SCAN+rVV10": 1.0, "PBEsol": 1.52}, "mean_from_the_free_atom_eV": {"r²SCAN": -2.12, "r²SCAN+rVV10": -2.45, "PBEsol": -3.04, "HSE06": -1.74, "DD-PBE0": -1.78}, "r²SCAN_lowest_sites": {"cell 1": {"from_its_crystal_eV": 1.5, "charge_correction_in_that_eV": 0.14, "film's_bonds_changed": {"broken": {"Al–N": 4}, "made": {"Al–N": 5}}, "neighbours_Å": "N 1.91, N 1.97, Al 2.69, Al 3.17", "guest's_Bader_charge_e": 0.65, "cell's_moment_μB": 4.0, "guest's_Hirshfeld_moment_μB": 3.91, "highest_filled_level": {"over_the_film's_valence_edge_eV": 0.26, "share_on_the_guest": 0.37}, "atoms_within_3.6_Å_of_the_guest_xyz": "N 1.82 -0.55 0.20; N -1.60 -0.03 1.14; Al 0.13 2.48 -1.05; Al 1.77 -0.25 2.02; Al -2.45 -1.18 -0.06; N 0.47 -1.56 2.45; N -1.26 -2.65 -0.16; Al -1.16 -0.78 2.84; Al 0.15 -2.95 1.17; Al 2.23 -2.15 -0.74; N -2.73 -0.35 -1.73; Al 0.71 -0.73 -3.21; Al -2.34 1.35 2.13; N 1.17 -2.29 -2.29; N -1.64 2.63 -1.50; Al -2.08 1.17 -2.53; Al 3.54 0.07 -0.12; N 2.35 1.54 2.19"}, "cell 2": {"from_its_crystal_eV": 0.89, "charge_correction_in_that_eV": 0.11, "film's_bonds_changed": {"broken": {"Al–N": 7}, "made": {"Al–N": 5}}, "neighbours_Å": "N 2.00, N 2.07, N 2.12, N 2.60, Al 2.69", "guest's_Bader_charge_e": 0.96, "cell's_moment_μB": 4.0, "guest's_Hirshfeld_moment_μB": 3.9, "highest_filled_level": {"over_the_film's_valence_edge_eV": 0.59, "share_on_the_guest": 0.23}, "atoms_within_3.6_Å_of_the_guest_xyz": "N -0.77 -1.66 0.82; N -0.26 1.41 1.50; N 1.55 0.83 -1.19; N -1.56 1.40 -1.53; Al 0.19 1.86 -1.84; Al -0.14 -1.34 -2.33; Al 0.88 -2.36 1.18; Al 2.45 -0.81 -1.34; Al -1.95 -0.96 2.10; Al -2.91 0.60 -0.55; N 2.41 -1.90 0.25; N -2.89 0.60 1.28; Al 0.79 2.85 1.30; Al -1.17 -3.03 -0.41; Al -2.01 2.12 1.75; N 0.36 3.37 -0.58; Al 2.32 2.49 -0.78; Al -0.37 1.12 3.35"}, "cell 3": {"from_its_crystal_eV": 0.93, "charge_correction_in_that_eV": 0.24, "film's_bonds_changed": {"broken": {"Al–N": 3}, "made": {"Al–N": 2}}, "neighbours_Å": "N 1.91, N 1.94, N 2.26, Al 2.51, Al 3.14", "guest's_Bader_charge_e": 0.56, "cell's_moment_μB": 4.0, "guest's_Hirshfeld_moment_μB": 3.67, "highest_filled_level": {"over_the_film's_valence_edge_eV": 0.04, "share_on_the_guest": 0.34}, "lowest_empty_level": {"over_the_film's_valence_edge_eV": 2.09, "share_on_the_guest": 0.65}, "atoms_within_3.6_Å_of_the_guest_xyz": "N -0.84 1.66 0.44; N 1.21 -1.42 -0.54; N 0.11 1.02 -2.02; Al -1.57 -1.58 -1.16; Al 1.21 -0.45 -2.23; Al 0.18 2.55 -0.99; Al 0.26 -2.95 0.04; Al 0.10 2.35 1.84; Al -2.10 -1.62 1.68; Al -2.59 1.44 1.12; Al 2.82 -1.32 0.57; N -0.52 -2.73 1.70; Al -1.57 0.98 -2.72; N 1.83 1.80 2.17; N -2.43 -0.61 -2.39; N -3.01 -1.77 0.06; Al 1.67 0.22 3.11; N -2.55 0.04 2.47; Al 2.90 1.97 0.65"}}}, "+2": {"mean_from_its_crystal_eV": {"r²SCAN": 1.47, "r²SCAN+rVV10": 1.32, "PBEsol": 1.82}, "mean_from_the_free_atom_eV": {"r²SCAN": -1.75, "r²SCAN+rVV10": -2.14, "PBEsol": -2.73, "HSE06": -1.78, "DD-PBE0": -1.8}, "r²SCAN_lowest_sites": {"cell 1": {"from_its_crystal_eV": 1.53, "charge_correction_in_that_eV": 0.63, "film's_bonds_changed": {"broken": {"Al–N": 3}, "made": {"Al–N": 4}}, "neighbours_Å": "N 2.00, N 2.03, N 2.14, N 2.21", "guest's_Bader_charge_e": 1.23, "cell's_moment_μB": 5.0, "guest's_Hirshfeld_moment_μB": 4.2, "highest_filled_level": {"over_the_film's_valence_edge_eV": -0.02, "share_on_the_guest": 0.41}, "atoms_within_3.6_Å_of_the_guest_xyz": "N 0.61 -1.90 -0.13; N -0.47 0.64 1.87; N 1.19 1.75 -0.31; N -1.43 0.88 -1.43; Al 0.24 2.26 1.29; Al -0.60 2.43 -1.02; Al -1.08 -2.51 0.02; Al -1.24 -0.70 -2.51; Al 2.80 0.71 0.06; Al 1.50 -1.80 -1.73; Al 0.86 -0.34 2.77; N 2.44 0.30 1.88; Al -3.03 0.56 -0.49; N 2.87 -0.53 -1.34; N -2.18 -1.94 -1.52; N 0.44 -1.24 -3.15; Al 1.74 -2.78 1.06; Al -2.17 1.14 2.44; N -1.00 3.40 0.49"}, "cell 2": {"from_its_crystal_eV": 1.15, "charge_correction_in_that_eV": 0.68, "film's_bonds_changed": {"broken": {"Al–N": 2}, "made": {"Al–N": 2}}, "neighbours_Å": "N 2.04, N 2.09, N 2.19, N 2.55, N 2.57, Al 2.72", "guest's_Bader_charge_e": 1.26, "cell's_moment_μB": 5.0, "guest's_Hirshfeld_moment_μB": 4.3, "highest_filled_level": {"over_the_film's_valence_edge_eV": -0.22, "share_on_the_guest": 0.43}, "atoms_within_3.6_Å_of_the_guest_xyz": "N -1.43 0.89 1.16; N -0.49 0.49 -1.97; N -1.07 -1.88 0.34; N 1.92 0.52 1.59; N 1.52 -1.68 -1.20; Al -2.59 -0.75 0.30; Al 1.87 1.92 0.45; Al 0.04 -1.17 -2.49; Al 0.75 -2.78 0.08; N 2.28 1.44 -1.29; Al 0.79 1.75 -2.38; Al 2.06 -1.15 2.29; Al 3.07 -0.35 -1.18; Al -0.69 -2.37 2.22; Al -1.31 0.46 3.02; Al -2.15 1.20 -2.37; Al -0.48 2.74 1.99; N 1.12 -2.65 1.85; Al -2.62 2.19 0.50; N -3.29 -0.28 -1.41"}, "cell 3": {"from_its_crystal_eV": 1.72, "charge_correction_in_that_eV": 0.79, "film's_bonds_changed": "none", "neighbours_Å": "N 2.00, N 2.09, N 2.27, Al 2.81, Al 3.09", "guest's_Bader_charge_e": 1.23, "cell's_moment_μB": 5.0, "guest's_Hirshfeld_moment_μB": 4.33, "lowest_empty_level": {"over_the_film's_valence_edge_eV": 1.2, "share_on_the_guest": 0.66}, "atoms_within_3.6_Å_of_the_guest_xyz": "N 1.85 0.07 -0.76; N -1.65 -0.92 -0.89; N -0.76 -0.95 1.92; Al -1.51 -2.10 0.63; Al -0.38 2.77 0.29; N -1.85 2.11 -0.81; N -0.28 2.07 2.05; Al 0.77 -2.06 1.97; Al 1.56 1.39 -2.11; Al -0.53 -0.67 -2.86; Al -1.56 0.64 2.47; Al -2.93 0.63 -0.48; Al 1.32 1.18 2.54; Al 3.00 0.27 0.71; N 2.21 -0.83 2.04; Al 2.31 -1.60 -1.43; N 1.09 2.84 -0.95; N 0.05 1.06 -3.22; N -0.01 -3.29 0.85; N -3.15 0.55 1.39; N 0.96 -1.82 -2.91; N 2.61 1.95 1.47"}}}, "+3": {"mean_from_its_crystal_eV": {"r²SCAN": 2.82, "r²SCAN+rVV10": 2.66, "PBEsol": 2.74}, "mean_from_the_free_atom_eV": {"r²SCAN": -0.4, "r²SCAN+rVV10": -0.8, "PBEsol": -1.81, "HSE06": -0.31, "DD-PBE0": -0.37}, "r²SCAN_lowest_sites": {"cell 1": {"from_its_crystal_eV": 2.65, "charge_correction_in_that_eV": 1.65, "film's_bonds_changed": {"broken": {"Al–N": 3}, "made": {"Al–N": 1}}, "neighbours_Å": "N 1.88, N 1.97, N 2.11, N 2.15, N 2.45, Al 2.51, Al 2.52", "guest's_Bader_charge_e": 1.4, "cell's_moment_μB": 4.0, "guest's_Hirshfeld_moment_μB": 3.51, "highest_filled_level": {"over_the_film's_valence_edge_eV": -1.01, "share_on_the_guest": 0.34}, "lowest_empty_level": {"over_the_film's_valence_edge_eV": 0.66, "share_on_the_guest": 0.44}, "atoms_within_3.6_Å_of_the_guest_xyz": "N 0.72 -1.50 -0.88; N -1.74 -0.53 -0.76; N 1.38 1.28 -0.95; N 0.00 1.25 1.75; N 0.15 -1.67 1.79; Al 0.28 2.47 0.31; Al -1.43 -1.97 0.64; Al 1.13 -0.12 2.39; Al 1.60 -0.44 -2.13; Al 1.68 -2.06 0.65; N 2.53 -0.50 1.15; N -1.45 2.54 -0.32; Al -2.66 1.11 -0.67; Al -1.31 -0.85 -2.60; Al 2.89 1.08 0.22; Al -0.01 -3.05 -1.56"}, "cell 2": {"from_its_crystal_eV": 2.37, "charge_correction_in_that_eV": 1.6, "film's_bonds_changed": {"broken": {"Al–N": 2}, "made": {"Al–N": 2}}, "neighbours_Å": "N 1.92, N 1.96, N 1.96, N 2.15, Al 2.43, N 2.69", "guest's_Bader_charge_e": 1.41, "cell's_moment_μB": 4.0, "guest's_Hirshfeld_moment_μB": 3.48, "lowest_empty_level": {"over_the_film's_valence_edge_eV": 1.11, "share_on_the_guest": 0.46}, "atoms_within_3.6_Å_of_the_guest_xyz": "N -1.64 -0.16 -0.98; N -0.72 0.12 1.81; N 1.04 0.49 -1.59; N 1.87 -0.60 0.87; Al 1.99 -0.97 -1.01; Al -1.56 1.69 1.05; Al 0.73 -1.23 2.19; Al -0.58 0.08 -2.56; N -0.64 2.60 -0.27; Al 1.08 2.37 -1.08; N 0.99 -2.46 -1.26; N -0.45 -2.61 1.48; Al -1.81 -1.44 2.06; Al 2.67 1.06 1.21; Al -0.51 -3.15 -0.36; Al -2.89 -1.62 -0.73; Al -0.22 1.36 3.20; Al -3.27 0.85 -0.95; N 2.32 2.70 0.29"}, "cell 3": {"from_its_crystal_eV": 3.44, "charge_correction_in_that_eV": 1.65, "film's_bonds_changed": {"broken": {"Al–N": 1}}, "neighbours_Å": "N 1.94, N 1.97, N 2.05, N 2.10, N 2.25, Al 2.60", "guest's_Bader_charge_e": 1.45, "cell's_moment_μB": 4.0, "guest's_Hirshfeld_moment_μB": 3.48, "lowest_empty_level": {"over_the_film's_valence_edge_eV": 0.37, "share_on_the_guest": 0.47}, "atoms_within_3.6_Å_of_the_guest_xyz": "N -0.70 -1.51 1.00; N 1.04 0.66 1.54; N -1.05 -0.62 -1.65; N 1.49 0.62 -1.34; N -1.47 1.68 0.26; Al 0.97 -1.08 -2.16; Al -1.69 1.27 -1.56; Al 1.89 1.80 0.30; Al -0.22 2.04 1.73; Al 0.61 -0.93 2.46; Al -2.08 -1.73 -0.35; Al 0.56 -2.95 0.70; N 1.28 -2.76 -1.10; N 0.78 3.22 0.43; Al -2.26 -1.31 2.14; Al -0.78 3.35 -0.45; N -2.22 0.43 2.63; Al 1.16 2.07 -2.54; N -0.70 2.68 -2.29; N 1.76 -2.36 2.07"}}}}, "charges_with_no_value": {"+4": "In r²SCAN a hole lies in the film, or in a new bond between its anions, in most or all of the cells."}, "run_times": ["the guest's starting places, by geometry alone, 3 runs: 5 s each on 4 vCPUs (AMD EPYC 9755).", "relaxations with a learned potential, and not DFT, 30 runs (109 atoms): 3 to 14 s each on one shared H100.", "relaxations at each charge, in r²SCAN at the searches' cutoff, in our DFT code, 3 runs (109 atoms): 200 to 240 s each on one H100.", "single points in r²SCAN, then r²SCAN+rVV10, then PBEsol, with the search for lower states, in our DFT code, 15 runs (108 to 109 atoms): 38 to 208 s each on 8 vCPUs (AMD EPYC, AMD EPYC 9755).", "single points in HSE06, then DD-PBE0, with the search for lower states, in our DFT code, 3 runs (108 atoms): 12 to 17 s each on one H200.", "single points in HSE06, then DD-PBE0, with the search for lower states, in our DFT code, 12 runs (109 atoms): 22 to 35 s each on one H100.", "relaxations of the film with the guest taken out, in r²SCAN at the searches' cutoff, in our DFT code, 3 runs (108 atoms): 206 to 490 s each on 4 vCPUs (AMD EPYC 9755).", "single points in r²SCAN, with the search for lower states, in our DFT code, 3 runs (108 atoms): 91 to 151 s each on 8 vCPUs (AMD EPYC 9755).", "relaxations at each charge, in r²SCAN at the searches' cutoff, in our DFT code (109 atoms): 1,466 s on 4 vCPUs (AMD EPYC 9755).", "the free atom in r²SCAN, in our DFT code (1 atoms): 28 s on 8 vCPUs (AMD EPYC).", "the free atom in r²SCAN+rVV10, in our DFT code (1 atoms): 37 s on 8 vCPUs (AMD EPYC).", "the free atom in PBEsol, in our DFT code (1 atoms): 21 s on 8 vCPUs (AMD EPYC).", "the free atom in HSE06, in our DFT code (1 atoms): 31 s on 8 vCPUs (AMD EPYC).", "the free atom in DD-PBE0, in our DFT code (1 atoms): 36 s on 8 vCPUs (AMD EPYC).", "the guest's own crystal, relaxed in r²SCAN, in our DFT code (2 atoms): 22 s on 8 vCPUs (AMD EPYC).", "the guest's own crystal, relaxed in r²SCAN+rVV10, in our DFT code (2 atoms): 30 s on 8 vCPUs (AMD EPYC).", "the guest's own crystal, relaxed in PBEsol, in our DFT code (2 atoms): 14 s on 8 vCPUs (AMD EPYC)."]}